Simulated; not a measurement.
{"formula": "Ca2AlRhO6", "space_group": "P2_1/c", "property": "magnetic ground state among collinear orders", "method": {"name": "r²SCAN", "program": "dft", "known_error": "On oxides and halides that come out as metals without a U in our tests, it told rightly whether a magnet has a net moment or is an antiferromagnet in 25 of 44, and gave moments to 32 of 38 that have no magnetic order. Its competing phases and elements may have used one too. Put on one zero, their energies agreed within 0.13 meV per atom in nine of ten, but about one magnetic run in fifty ended in another state."}, "notes": ["The moments are spins alone, and a site's is that within a sphere whose radius is about 0.4 of its atom's shortest bond. That holds only a third to three quarters of a 4d or 5d ion's spin.", "A label such as O1 counts that element's sites, in the structure's order.", "Without a U, r²SCAN can turn an insulating oxide or halide with moments into a metal.", "r²SCAN can give a metal moments that are too large, or that the real one lacks, and can choose the wrong order."], "caution": "Some of these results are doubtful; see the notes after them.", "values": {"magnetic_order": "ferromagnetic", "kind_of_order_is_decided_in_this_method": true, "net_moment_μB_per_formula_unit": 2.0, "magnetisation_T": 0.22, "site_moments_μB": {"Rh": 0.84, "O1": 0.15, "O2": 0.15, "O3": 0.15}, "spin_polarisation_at_fermi_level_percent": -100, "whole_band_gap_of_the_insulating_spin_eV": 2.34, "list_of_orders": [{"order": "parallel spins", "energy_meV_per_magnetic_atom": 0}, {"order": "spins opposed in half of the Rh–Rh pairs at 5.30 Å, 1/4 at 5.32 Å and none at 5.36 Å", "energy_meV_per_magnetic_atom": 8.5}, {"order": "spins opposed in all of the Rh–Rh pairs at 5.30 Å, half at 5.32 Å and none at 5.36 Å", "energy_meV_per_magnetic_atom": 15.6}, {"order": "spins opposed in none of the Rh–Rh pairs at 5.30 Å, half at 5.32 Å and none at 5.36 Å", "energy_meV_per_magnetic_atom": 24}]}, "structure": {"cell": {"a": 5.297, "b": 5.363, "c": 9.189, "beta": 125.19}, "sites": [["Ca", "4e", 0.2577, 0.0426, 0.749], ["Al", "2a", 0, 0, 0], ["Rh", "2d", 0.5, 0, 0.5], ["O", "4e", 0.1712, 0.0147, 0.2457], ["O", "4e", 0.2431, 0.7139, 0.0387], ["O", "4e", 0.3262, 0.2059, 0.0389]], "relaxed_in": "r²SCAN", "starting_structure": "a calculated one from the Alexandria database"}, "ground_state": {"method": "r²SCAN", "program": "dft", "energy_above_hull_meV_per_atom": 24}, "notes_on_the_results": {"notes": ["By their coarse meshes of k-points, the list's energies can be several meV off.", "The polarisation is averaged over about 0.1 eV, and is negative since it favours the minority spin.", "This is the lowest state found from ten collinear starts. The list's distances and energies, per Rh, are from rougher runs with fewer k-points, on the structure relaxed from parallel spins. With the two compared states relaxed and with the full k-points, the best other state of short period lies 12.7 meV per Rh higher. An order that turns over less often, as with two layers up and two down, lies closer to parallel spins, at +8.4 meV per Rh with the full k-points, but isn't counted as the best other state. The list leaves out further states, from +36 up.", "It is a half-metal, with its gap in the majority spin.", "The ground state leaves out spin–orbit coupling, which is strong on Rh, and can change or remove the moments, and with them the order and any gap."]}}